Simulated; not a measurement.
{"formula": "LiAcOS", "space_group": "P4/nmm", "property": "orbital make-up of the electronic states", "method": {"name": "r²SCAN, with Löwdin's projections of the states", "program": "our DFT code", "known_error": "In our tests on 61 crystals, our DFT code and VASP agreed within 0.05 eV on a centre and 1 point on a share nine times in ten, but another choice of orbitals often changes a share by 10 to 60% of itself, and typically moves a centre by 0.1 eV, or by 0.3 for an early metal's d and 0.7 for a metal's p."}, "notes": ["Our DFT code projects the states on free atoms' orbitals, made orthogonal by Löwdin's method, and our own script averages over energy, so counts and shares are approximate.", "A shell's centre is the mean energy of the middle 80% of its filled states, over all its element's atoms, and its marks are the means around their 10% and 90% points. Its count includes its share of the bonds, so a formally empty shell has one too.", "What a shell has below the lowest energy that is counted, as in the 2s bands of N, O and F, is left out, so its count can be short.", "Energies are from the valence-band top, and states are counted down to −12 eV. A shell may have gaps between its marks, so its centre is a mean and needn't be a level. Weight in a distant band can pull a mark far out, and the centre too.", "The shares of the highest filled and the lowest empty state are means over any states that are degenerate with them. Those within 0.3 eV can differ, since a flatter band nearby can outweigh that state.", "The d shell of Ac is wide enough to take in part of the neighbours' states, so its weight in the filled states can be too high.", "The f shell of Ac is empty in the free atom, so its count is mixed in from other states, and its weight in the filled states depends much on the projection.", "The values leave out spin–orbit coupling.", "The remaining notes are on the crystal's structure and ground state.", "The gap in r²SCAN is typically 20 to 30% too narrow, by our tests."], "caution": "Some of these results are doubtful; see the notes after them.", "structure": {"origin_choice": 2, "cell": {"a": 4.128, "c": 8.915}, "sites": [["Li", "2a", 0.75, 0.25, 0], ["Ac", "2c", 0.25, 0.25, 0.352], ["O", "2b", 0.75, 0.25, 0.5], ["S", "2c", 0.25, 0.25, 0.8467]], "relaxed_in": "r²SCAN", "starting_structure": "a calculated one from the Alexandria database"}, "values": {"filled_shells": {"Ac 6d": {"electrons_per_atom": 1.3, "centre_eV": -2.1, "lower_mark_eV": -6.2, "upper_mark_eV": -1.1}, "Ac 5f": {"electrons_per_atom": 0.5, "centre_eV": -1.55, "lower_mark_eV": -6.7, "upper_mark_eV": -0.5}, "O 2p": {"electrons_per_atom": 4.6, "centre_eV": -1.69, "lower_mark_eV": -2.6, "upper_mark_eV": -0.7}, "S 3p": {"electrons_per_atom": 5.0, "centre_eV": -1.13, "lower_mark_eV": -2.3, "upper_mark_eV": -0.3}}, "shares_within_0.3_eV_of_the_valence_band_top_percent": {"S 3p": 78, "O 2p": 15, "Ac 5f": 2, "Ac 6d": 2, "the rest": 3}, "shares_within_0.3_eV_of_the_conduction_band_bottom_percent": {"Ac 6d": 42, "O 2p": 4, "Ac 5f": 1, "S 3p": 1, "the rest": 52}, "shares_of_the_highest_filled_state_percent": {"S 3p": 77, "O 2p": 18, "Ac 5f": 2, "the rest": 2}, "shares_of_the_lowest_empty_state_percent": {"Ac 6d": 37, "O 2p": 5, "the rest": 58}}, "ground_state": {"method": "r²SCAN", "program": "our DFT code", "energy_above_hull_meV_per_atom": 0, "magnetic_order": "none"}, "notes_on_the_results": {"notes": ["The rest of the states lies in shells that aren't named, such as most elements' outer s, or in no orbital, as between the atoms. At the conduction-band bottom it is so large that the named shells are a poor description. Most metals' empty p shells aren't projected on, so their neighbours' counts and shares take in part of that weight."]}, "run_times": {"this_property": ["Our DFT code, r²SCAN single point with density of states (8 atoms, 108 k-points, 1,372-point k-mesh for the density of states): 15 s on 16 vCPUs (Intel Xeon)."]}}